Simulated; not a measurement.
{"formula": "Li2In2SiSe6", "space_group": "Cc", "property": "refractive index and optical absorption", "method": {"name": "r²SCAN+rVV10 by independent particles, moved to HSE06's gap, without excitons, local fields, phonons or spin–orbit coupling", "program": "dft", "known_error": "In our tests on 54 crystals with direct gaps over 1.2 eV, it missed the refractive index measured below the gap by 3% on average, while Abbe numbers were about a quarter too high, and absorption near the edge was often only half the measured."}, "notes": ["The onsets share the error of HSE06's gap. In our tests on 150 semiconductors to which it gave 1 to 4 eV, HSE06 missed the measured gap by 0.3 eV on average, and was up to about 1 eV too narrow in ionic ones.", "The remaining notes are on the crystal's structure and ground state.", "The gap in r²SCAN+rVV10 is typically 20 to 30% too narrow, by our tests."], "values": {"refractive_index_at_long_wavelengths": 2.41, "electronic_permittivity": 5.82, "refractive_index_at_589_nm": 2.57, "refractive_index_at_589_nm_by_polarisation": {"along b": 2.53, "at 3° from a": 2.58, "nearly perpendicular to the ab plane": 2.61}, "birefringence_at_long_wavelengths": 0.059, "birefringence_at_589_nm": 0.079, "abbe_number": null, "onset_of_direct_absorption_at_1_per_μm_eV": 2.72, "onset_above_band_gap_eV": 0.26, "onset_of_direct_absorption_at_10_per_μm_eV": 3.52, "direct_absorption_at_589_nm_per_μm": 0, "efficiency_of_an_ideal_solar_cell_0.5_μm_thick_by_direct_absorption_percent": 8.1}, "structure": {"cell": {"a": 12.67, "b": 7.368, "c": 12.614, "beta": 109.92}, "sites": [["Li", "4a", 0, 0.1016, 0], ["Li", "4a", 0.2102, 0.3007, 0.6654], ["In", "4a", 0.0222, 0.4035, 0.3127], ["In", "4a", 0.3441, 0.0674, 0.0095], ["Si", "4a", 0.2749, 0.2328, 0.2516], ["Se", "4a", 0.0178, 0.2544, 0.4978], ["Se", "4a", 0.1979, 0.2638, 0.0627], ["Se", "4a", 0.2044, 0.0191, 0.8029], ["Se", "4a", 0.2305, 0.4795, 0.335], ["Se", "4a", 0.3959, 0.2364, 0.6222], ["Se", "4a", 0.4635, 0.2485, 0.3021]], "relaxed_in": "r²SCAN+rVV10", "starting_structure": "a measured one from the Crystallography Open Database"}, "measured": ["The measured optical gap is 2.54 eV, at an unstated temperature, taken here to be of the form with space group Cc (quoted by Zhou et al., Inorganic Chemistry Frontiers, 2022).", "A measured optical gap includes the effect of vibrations, which usually narrow it, by as much as 1 eV in the widest gaps. The exciton's binding lowers it too, and only some calculations include that. It can lie above a calculated one where the gap is indirect or forbidden, or where it is read from a Tauc plot, which depends on the kind of transition that is assumed."], "ground_state": {"method": "r²SCAN+rVV10", "program": "dft", "energy_above_hull_meV_per_atom": 0, "magnetic_order": "none"}, "notes_on_the_results": {"notes": ["Every transition is moved up by 0.51 eV, which makes the least direct gap 2.46 eV, as in HSE06. That is also its band gap.", "The transition across r²SCAN+rVV10's least direct gap, at Γ, is weak: its Kane energy 2|p|²/m is 0.34 eV, as a mean over polarisations. That is summed over the 2 transitions within about 0.03 eV of the lowest. The first transition at that point whose mean Kane energy is 1 eV or more lies 0.22 eV higher.", "Some polarisation reaches 1 per μm at 2.70 eV, and at 2.83 eV all of them do, a spread of 0.13 eV. The first polarisation lies along b and the last at 8° from a, 90° apart.", "Up to 9 eV, the mean ε₂, smoothed by 0.1 eV, has a peak of 8.6 at 6.4 eV.", "The mean index rises by 0.1578 from 656 to 486 nm, for an Abbe number of 10.0, which doesn't count, since the crystal absorbs at or near those wavelengths.", "Sunlight (AM1.5G) offers 6.7 mA/cm² above the band gap of 2.46 eV, of which a film 500 nm thick on a mirror, with no reflection at its front, absorbs 4.1. With only the radiative loss of a perfect absorber with that gap, a film's efficiency would be 8.1%."]}, "run_times": {"this_property": ["HSE06 single point with band energies (22 atoms, 24 k-points, bands at 2 k-points): 54 s on 32 vCPUs (AMD EPYC).", "r²SCAN+rVV10 single point with independent-particle optics, 2 runs (22 atoms, 32 k-points): 32 s (1 k-point for the optics, 39 empty bands) and 12 min (101 empty bands, k·p interpolation between the k-points) on 16 vCPUs (AMD EPYC).", "Together these used 3.7 vCPU-hours."]}}